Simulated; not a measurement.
{"formula": "La4RuZn", "space_group": "F-43m", "property": "electric field gradients and quadrupole couplings", "method": {"name": "r²SCAN", "program": "dft", "known_error": "In our tests on 74 crystals, 83 quadrupole couplings of various elements lay typically 10% from the measured ones, and within 25% four times in five, though small ones can be far off."}, "notes": ["The gradients are for atoms at rest. Vzz is the tensor's principal value of largest size. A coupling is the size of eQVzz/h, for the isotope's tabulated quadrupole moment Q (Stone, IAEA, INDC(NDS)-0833, 2021). A site's number counts its element's sites in the structure's order."], "caution": "Some of these results are doubtful; see the notes after them.", "structure": {"cell": {"a": 14.014}, "sites": [["La", "16e", 0.0986, 0.0986, 0.0986], ["La", "24f", 0.3093, 0, 0], ["La", "24g", 0.5585, 0.25, 0.25], ["Ru", "16e", 0.8862, 0.8862, 0.8862], ["Zn", "16e", 0.3235, 0.3235, 0.3235]], "relaxed_in": "r²SCAN", "starting_structure": "a calculated one from the Alexandria database"}, "values": {"sites": {"La1": {"Vzz_1e21_V_per_m2": -13.4, "asymmetry": 0.0, "Vzz_axis": "along ⟨111⟩", "isotope": "139La", "quadrupole_coupling_size_MHz": 66.5, "highest_NQR_line_MHz": 14.2}, "La2": {"Vzz_1e21_V_per_m2": -1.98, "asymmetry": 0.56, "Vzz_axis": "along ⟨110⟩ (towards a neighbouring Zn)", "isotope": "139La", "quadrupole_coupling_size_MHz": 9.89, "highest_NQR_line_MHz": 2.05}, "La3": {"Vzz_1e21_V_per_m2": -9.01, "asymmetry": 0.82, "Vzz_axis": "along ⟨100⟩", "isotope": "139La", "quadrupole_coupling_size_MHz": 44.9, "highest_NQR_line_MHz": 8.93}, "Ru": {"Vzz_1e21_V_per_m2": 5.96, "asymmetry": 0.0, "isotope": "101Ru", "quadrupole_coupling_size_MHz": 66.3, "highest_NQR_line_MHz": 19.9}, "Zn": {"Vzz_1e21_V_per_m2": -0.81, "asymmetry": 0.0, "isotope": "67Zn", "quadrupole_coupling_size_MHz": 2.38, "highest_NQR_line_MHz": 0.713}}}, "ground_state": {"method": "r²SCAN", "program": "dft", "energy_above_hull_meV_per_atom": 22, "magnetic_order": "none"}, "notes_on_the_results": {"notes": ["At Ru and Zn, a coarser mesh of k-points may change the gradient by up to a quarter, or by 0.04 × 10²¹ V/m² where it is small.", "Where the asymmetry is near 1, Vzz's sign and axis say little."]}, "run_times": {"this_property": ["r²SCAN single point with electric field gradients (24 atoms, 7×7×7 k-mesh): 20 s on 16 vCPUs (AMD EPYC).", "r²SCAN single point with electric field gradients (24 atoms, 5×5×5 k-mesh): 70 s on 4 vCPUs (Intel Xeon).", "Together these used 10 vCPU-minutes."]}}